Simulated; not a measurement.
{"formula": "TbScO3", "space_group": "Pnma", "property": "orbital make-up of the electronic states", "method": {"name": "r²SCAN, with Löwdin's projections of the states", "program": "our DFT code", "known_error": "In our tests on 61 crystals, our DFT code and VASP agreed within 0.05 eV on a centre and 1 point on a share nine times in ten, but another choice of orbitals often changes a share by 10 to 60% of itself, and typically moves a centre by 0.1 eV, or by 0.3 for an early metal's d and 0.7 for a metal's p."}, "notes": ["Our DFT code projects the states on free atoms' orbitals, made orthogonal by Löwdin's method, and our own script averages over energy, so counts and shares are approximate.", "A shell's centre is the mean energy of the middle 80% of its filled states, over all its element's atoms, and its marks are the means around their 10% and 90% points. Its count includes its share of the bonds, so a formally empty shell has one too.", "What a shell has below the lowest energy that is counted, as in the 2s bands of N, O and F, is left out, so its count can be short.", "Energies are from the valence-band top, and states are counted down to −12 eV. A shell may have gaps between its marks, so its centre is a mean and needn't be a level. Weight in a distant band can pull a mark far out, and the centre too.", "The shares of the highest filled and the lowest empty state are means over any states that are degenerate with them. Those within 0.3 eV can differ, since a flatter band nearby can outweigh that state.", "The rest of the states lies in shells that aren't named, such as most elements' outer s, or in no orbital, as between the atoms. Most metals' empty p shells aren't projected on, so their neighbours' counts and shares take in part of that weight.", "The d shells of Tb and Sc are wide enough to take in part of the neighbours' states, so their weight in the filled states can be too high.", "The remaining notes are on the crystal's structure and ground state.", "Tb is calculated as trivalent, with its 4f electrons held in the core, so their moment and levels are left out. Its PAW file is pslibrary's, regenerated with an added f projector that was set by agreement with VASP.", "Tb's filled 4f level can really lie above the anions' bands, and narrow the gap greatly.", "The gap in r²SCAN is usually too narrow, unless a real 4f level lies inside it."], "caution": "The crystal's structure or ground state is in some doubt; see the notes after the results.", "values": {"filled_shells": {"Tb 5d": {"electrons_per_atom": 1.2, "centre_eV": -2.25, "lower_mark_eV": -3.3, "upper_mark_eV": -0.9}, "Sc 3d": {"electrons_per_atom": 1.2, "centre_eV": -2.26, "lower_mark_eV": -3.3, "upper_mark_eV": -1.0}, "O 2p": {"electrons_per_atom": 5.0, "centre_eV": -1.64, "lower_mark_eV": -3.1, "upper_mark_eV": -0.4}}, "shares_within_0.3_eV_of_the_valence_band_top_percent": {"O 2p": 95, "Tb 5d": 1, "Sc 3d": 1, "the rest": 2}, "shares_within_0.3_eV_of_the_conduction_band_bottom_percent": {"Sc 3d": 71, "Tb 5d": 19, "O 2p": 7, "the rest": 2}, "shares_of_the_highest_filled_state_percent": {"O 2p": 97, "Tb 5d": 1, "the rest": 2}, "shares_of_the_lowest_empty_state_percent": {"Sc 3d": 86, "Tb 5d": 7, "O 2p": 6, "the rest": 1}}, "structure": {"cell": {"a": 5.726, "b": 7.915, "c": 5.434}, "sites": [["Tb", "4c", 0.063, 0.25, 0.4802], ["Sc", "4a", 0, 0, 0], ["O", "4c", 0.4464, 0.25, 0.627], ["O", "8d", 0.1945, 0.5664, 0.6919]], "relaxed_in": "r²SCAN", "starting_structure": "a measured one from the Crystallography Open Database"}, "ground_state": {"method": "r²SCAN", "program": "our DFT code", "energy_above_hull_meV_per_atom": 4, "magnetic_order_without_4f_moments": "none"}, "notes_on_the_results": {"notes": ["The remaining notes are on the crystal's structure and ground state.", "Only estimates put some other structures of this formula higher, so one may still be lower. They rest partly on a stored DFT result in VASP's r²SCAN, shifted by a fit to the scale of our DFT code's r²SCAN, and partly on a structure that a learned potential relaxed, and DFT didn't."]}, "run_times": {"this_property": ["Our DFT code, r²SCAN single point with density of states (20 atoms, 100 k-points, 700-point k-mesh for the density of states): 29 s on 16 vCPUs (AMD EPYC)."]}}